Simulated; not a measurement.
{"material": "amorphous AlSmO₃ on InGaAs₂", "family": "amorphous insulators on silicon, germanium and other cubic channels", "design": {"channel": "InGaAs2", "host": "Sm", "guest": "Al", "share": 0.5, "nitrogen": 0}, "what": "one periodic stack of amorphous AlSmO₃ and InGaAs₂(001), with two interfaces", "formula": "Al30Ga24In24Sm30As40O102", "method": "A stack is periodic, with two abrupt interfaces on InGaAs₂(001), and has no native oxide, interlayer, hydrogen or fixed charge. Both of the channel's faces end in Ga and In. The insulator has just enough extra anions to take the electrons of the faces' cut bonds. The channel is an unstrained, ordered cell of eight atoms, and not a random alloy. The insulator was melted and quenched between the faces by the learned potential PET-MAD, with every mass set to 25 u, under restraints that keep the channel whole, its back bonds free of anions, the anions apart and the film unpolarised. Then r²SCAN relaxed it for up to about eight steps at one k-point, with the channel's inner planes held, and lined up the two sides by the potentials at their atoms. The insulator's edges are medians over 6 cells of the glass alone, which PET-MAD quenched and r²SCAN relaxed. They are from PBE0 with 1/ε∞ of exact exchange, in one snapshot of PET-MAD's zero-point and 300 K vibrations. The channel's edges are HSE06's at r²SCAN's lattice, with the valence edge raised as spin–orbit coupling raises r²SCAN's. The code is our DFT code, but for the channel's lattice and spin–orbit shift and the glass's ε∞, which are VASP's.", "check_against_measurements": {"summary": "This method failed its check, against internal photoemission from one group on 12 channels and photoemission from seven groups on silicon. Between channels, a change in the insulator's conduction edge over the channel's valence edge was 0.68 eV off (root mean square), where 0.5 was allowed and predicting no change gives 0.70. A change of insulator was 0.69 eV off for electrons, against 0.64, and 0.87 for holes, against 0.92. Without silica, both were about twice as far off as predicting no change. Against internal photoemission, the conduction edges of insulators other than silica lay 0.5 eV too low on silicon, on average, and 0.5 eV too high on germanium. Barriers for holes were 0.7 eV too high on average, and Al₂O₃'s and HfO₂'s on silicon 0.9 to 2.3 eV too high. Nine of the alloy channels weren't compared, SiGe among them. The channel's gap, which the barrier for electrons subtracts, is unchecked, as are the density, the permittivity and the bonds.", "properties": {}}, "known_limit": "Where our DFT code holds a lanthanide's 4f shell in the core, it uses pslibrary's PAW files with an added f projector. That projector was set by agreement with VASP, so a repeat in VASP isn't wholly independent.", "caveats": ["The potential feels no long-range field, and it sets where the ions near the interface end up, and so the interface's dipole. Melting eight pairs again in r²SCAN moved their mean barriers by up to 0.7 eV, and the standard errors leave that out.", "A stack has a gap if r²SCAN gives it over 0.3 eV at its one k-point. The others are averaged in, and the mean is unsound if they are the majority.", "The learned potential treated Sm as Y. DFT has Sm with its 4f shell in the core, so the edges leave out any 4f levels.", "By our own rule, a cell is partly crystallised if its cations' strongest Bragg peak is over half a perfect crystal's. Glassy ones have 0.15 to 0.4 of it, and some lie between.", "The hybrid's gaps of these glasses can miss those of real films by about 2 eV either way. Silica's is 9.9 eV against a measured 8.9 (Afanas'ev and Stesmans, 2000)."], "against_photoemission": "This very pair wasn't compared. In the check's Al₂O₃ on InGaAs₂, the insulator's conduction edge over the channel's valence edge is 0.27 eV below one group's measured value, and the barrier for holes is 1.33 eV above what follows from that group's gap of the insulator. This design may miss by another amount.", "this_stack": {"electron_barrier_ev": 2.646, "hole_barrier_ev": 3.062, "r2scan_gap_at_one_k_point_ev": 1.43}, "mean_of_all_stacks": {"electron_barrier_ev": 2.776, "hole_barrier_ev": 2.931, "percent_with_a_gap": 100.0}, "partly_crystallised": false, "strongest_bragg_peak_of_the_cations": 0.19, "mean_atom_of_the_channel_faces": {"bonds_to_insulator_anions": 2.25, "bonds_to_insulator_cations": 0.25, "bonds_along_the_face": 0.0, "share_with_under_four_bonds": 0.0}, "largest_force_left_ev_angstrom": 0.036, "quench_ps": 13.8, "structure_from_learned_potential": {"lattice_angstrom": [[11.782, 0.0, 0.0], [0.0, 11.782, 0.0], [0.0, 0.0, 31.823]], "sites_fractional": [["Ga", 0.99, 0.9838, 0.4702], ["In", 0.32, 0.3151, 0.4686], ["Ga", 0.0129, 0.5372, 0.4655], ["In", 0.2365, 0.7281, 0.4672], ["Ga", 0.5291, 0.0442, 0.4627], ["In", 0.7469, 0.2438, 0.4451], ["Ga", 0.5293, 0.527, 0.455], ["In", 0.765, 0.7839, 0.4656], ["As", 0.124, 0.3836, 0.4257], ["As", 0.3922, 0.1478, 0.4186], ["As", 0.114, 0.8701, 0.421], ["As", 0.3839, 0.6322, 0.4162], ["As", 0.6223, 0.3884, 0.4089], ["As", 0.9037, 0.1164, 0.4146], ["As", 0.6135, 0.8876, 0.4189], ["As", 0.8925, 0.6487, 0.4178], ["Ga", 0.0113, 0.2538, 0.3721], ["In", 0.2509, 0.0041, 0.3742], ["Ga", 0.0069, 0.7583, 0.3691], ["In", 0.2491, 0.5005, 0.3714], ["Ga", 0.5034, 0.2551, 0.3675], ["In", 0.7539, 0.0024, 0.3705], ["Ga", 0.503, 0.7567, 0.3712], ["In", 0.7653, 0.5161, 0.3692], ["As", 0.1151, 0.125, 0.3239], ["As", 0.385, 0.375, 0.3239], ["As", 0.1151, 0.625, 0.3239], ["As", 0.385, 0.875, 0.3239], ["As", 0.6151, 0.125, 0.3239], ["As", 0.885, 0.375, 0.3239], ["As", 0.6151, 0.625, 0.3239], ["As", 0.885, 0.875, 0.3239], ["Ga", 0.0, 0.0, 0.2777], ["In", 0.25, 0.25, 0.2777], ["Ga", 0.0, 0.5, 0.2777], ["In", 0.25, 0.75, 0.2777], ["Ga", 0.5, 0.0, 0.2777], ["In", 0.75, 0.25, 0.2777], ["Ga", 0.5, 0.5, 0.2777], ["In", 0.75, 0.75, 0.2777], ["As", 0.1151, 0.375, 0.2314], ["As", 0.385, 0.125, 0.2314], ["As", 0.1151, 0.875, 0.2314], ["As", 0.385, 0.625, 0.2314], ["As", 0.6151, 0.375, 0.2314], ["As", 0.885, 0.125, 0.2314], ["As", 0.6151, 0.875, 0.2314], ["As", 0.885, 0.625, 0.2314], ["Ga", 0.0, 0.25, 0.1851], ["In", 0.25, 0.0, 0.1851], ["Ga", 0.0, 0.75, 0.1851], ["In", 0.25, 0.5, 0.1851], ["Ga", 0.5, 0.25, 0.1851], ["In", 0.75, 0.0, 0.1851], ["Ga", 0.5, 0.75, 0.1851], ["In", 0.75, 0.5, 0.1851], ["As", 0.1151, 0.125, 0.1388], ["As", 0.385, 0.375, 0.1388], ["As", 0.1151, 0.625, 0.1388], ["As", 0.385, 0.875, 0.1388], ["As", 0.6151, 0.125, 0.1388], ["As", 0.885, 0.375, 0.1388], ["As", 0.6151, 0.625, 0.1388], ["As", 0.885, 0.875, 0.1388], ["Ga", 0.9893, 0.0052, 0.0916], ["In", 0.2438, 0.2558, 0.0937], ["Ga", 0.9996, 0.5005, 0.0915], ["In", 0.2528, 0.7495, 0.0904], ["Ga", 0.5018, 0.9962, 0.0956], ["In", 0.7551, 0.2482, 0.0925], ["Ga", 0.5012, 0.5056, 0.0922], ["In", 0.7406, 0.7626, 0.09], ["As", 0.1059, 0.3672, 0.0452], ["As", 0.3903, 0.1293, 0.0535], ["As", 0.1092, 0.8755, 0.0456], ["As", 0.3942, 0.6429, 0.0378], ["As", 0.6154, 0.3786, 0.0493], ["As", 0.8878, 0.1335, 0.0412], ["As", 0.5869, 0.8739, 0.0439], ["As", 0.8883, 0.6366, 0.0449], ["Ga", 0.015, 0.2508, 0.9823], ["In", 0.2415, 0.0228, 0.0109], ["Ga", 0.0339, 0.7256, 0.9978], ["In", 0.2646, 0.4841, 0.0094], ["Ga", 0.5035, 0.2453, 0.0058], ["In", 0.7141, 0.0238, 0.0089], ["Ga", 0.4203, 0.7855, 0.9734], ["In", 0.7417, 0.5132, 0.0061], ["O", 0.405, 0.7957, 0.7934], ["Sm", 0.8839, 0.6361, 0.7933], ["O", 0.4902, 0.6872, 0.6355], ["O", 0.2971, 0.8294, 0.5161], ["Al", 0.8963, 0.4345, 0.9267], ["Al", 0.5256, 0.7454, 0.7656], ["O", 0.1489, 0.1582, 0.9762], ["O", 0.5096, 0.3585, 0.5834], ["Al", 0.0995, 0.5231, 0.9384], ["Sm", 0.1575, 0.5054, 0.559], ["O", 0.7558, 0.7488, 0.5326], ["O", 0.1629, 0.2475, 0.8903], ["O", 0.302, 0.4814, 0.7394], ["O", 0.4381, 0.5219, 0.9299], ["Sm", 0.9767, 0.0396, 0.6183], ["O", 0.7221, 0.0335, 0.6966], ["O", 0.6589, 0.1174, 0.4779], ["Sm", 0.105, 0.4472, 0.7657], ["O", 0.5995, 0.1514, 0.9717], ["O", 0.743, 0.5716, 0.6264], ["O", 0.7572, 0.8926, 0.9647], ["O", 0.7903, 0.9804, 0.5908], ["Sm", 0.2213, 0.1846, 0.6546], ["Al", 0.0878, 0.6073, 0.8446], ["Al", 0.562, 0.7795, 0.6689], ["O", 0.1769, 0.8668, 0.8411], ["Sm", 0.8362, 0.2148, 0.7083], ["O", 0.1577, 0.0799, 0.5954], ["Al", 0.7083, 0.0806, 0.847], ["O", 0.9343, 0.5173, 0.748], ["O", 0.6986, 0.036, 0.9015], ["Al", 0.1573, 0.9083, 0.6965], ["O", 0.9466, 0.5749, 0.9231], ["Sm", 0.1905, 0.8455, 0.9135], ["Sm", 0.611, 0.417, 0.7529], ["O", 0.5944, 0.2052, 0.8546], ["Sm", 0.6676, 0.403, 0.6271], ["O", 0.1618, 0.3479, 0.6145], ["O", 0.5097, 0.7772, 0.5432], ["O", 0.0225, 0.786, 0.9425], ["O", 0.2953, 0.2507, 0.5281], ["O", 0.6292, 0.1427, 0.5686], ["O", 0.8667, 0.7509, 0.603], ["Al", 0.9395, 0.511, 0.6939], ["O", 0.3431, 0.927, 0.9661], ["Sm", 0.7803, 0.1085, 0.5344], ["O", 0.8997, 0.5073, 0.5048], ["O", 0.8595, 0.9307, 0.5011], ["O", 0.0288, 0.3892, 0.9477], ["O", 0.1755, 0.0301, 0.9037], ["O", 0.9973, 0.2926, 0.7732], ["O", 0.9362, 0.9642, 0.89], ["O", 0.7913, 0.777, 0.9034], ["Al", 0.3874, 0.9811, 0.6391], ["O", 0.7403, 0.5262, 0.8017], ["O", 0.9263, 0.0649, 0.7391], ["Al", 0.8061, 0.9331, 0.9132], ["O", 0.0475, 0.3633, 0.5377], ["O", 0.3693, 0.9426, 0.8754], ["Sm", 0.9936, 0.1424, 0.8831], ["Al", 0.4231, 0.8932, 0.5363], ["O", 0.3695, 0.9094, 0.5897], ["O", 0.5215, 0.931, 0.6649], ["O", 0.6226, 0.7523, 0.8148], ["O", 0.8257, 0.3967, 0.5761], ["O", 0.3236, 0.3567, 0.6725], ["O", 0.728, 0.2295, 0.6491], ["Sm", 0.0926, 0.6862, 0.6472], ["Al", 0.8005, 0.6935, 0.6479], ["O", 0.1818, 0.7465, 0.592], ["O", 0.0892, 0.4829, 0.6866], ["Al", 0.3779, 0.378, 0.9327], ["O", 0.2275, 0.3728, 0.8132], ["O", 0.2653, 0.5726, 0.6397], ["O", 0.4481, 0.3157, 0.7628], ["O", 0.9183, 0.6546, 0.679], ["Al", 0.2079, 0.4416, 0.6551], ["Al", 0.3114, 0.5874, 0.9077], ["O", 0.0204, 0.9065, 0.6711], ["O", 0.8418, 0.3719, 0.8825], ["O", 0.6197, 0.643, 0.4752], ["Sm", 0.6561, 0.073, 0.6296], ["O", 0.7886, 0.955, 0.8233], ["Sm", 0.0892, 0.1323, 0.7613], ["Al", 0.667, 0.893, 0.8032], ["Al", 0.8991, 0.37, 0.528], ["Sm", 0.9681, 0.3349, 0.6188], ["O", 0.1296, 0.6073, 0.9833], ["O", 0.3611, 0.616, 0.8561], ["O", 0.4588, 0.0224, 0.5146], ["O", 0.7419, 0.2942, 0.76], ["O", 0.1659, 0.624, 0.7977], ["O", 0.598, 0.6227, 0.8772], ["O", 0.4196, 0.1218, 0.6253], ["Al", 0.3316, 0.3329, 0.7277], ["O", 0.4588, 0.424, 0.4928], ["O", 0.5984, 0.5534, 0.554], ["O", 0.5252, 0.5924, 0.7764], ["Sm", 0.4734, 0.1411, 0.7955], ["Al", 0.2316, 0.0126, 0.8498], ["Sm", 0.8651, 0.9057, 0.7147], ["O", 0.7109, 0.7893, 0.6727], ["O", 0.3859, 0.3422, 0.8758], ["Sm", 0.456, 0.7739, 0.8624], ["Sm", 0.4801, 0.0275, 0.9241], ["O", 0.3049, 0.1379, 0.8291], ["O", 0.1571, 0.6061, 0.8935], ["O", 0.3967, 0.3469, 0.9856], ["Al", 0.8527, 0.8586, 0.5634], ["O", 0.0858, 0.0676, 0.8268], ["O", 0.1296, 0.605, 0.4968], ["Sm", 0.4206, 0.566, 0.6851], ["O", 0.4879, 0.7272, 0.7129], ["Al", 0.6814, 0.7676, 0.9438], ["O", 0.9115, 0.188, 0.9432], ["Al", 0.9304, 0.7163, 0.906], ["Sm", 0.3616, 0.6985, 0.5887], ["Sm", 0.7382, 0.2448, 0.9215], ["O", 0.8366, 0.2634, 0.5], ["O", 0.261, 0.9899, 0.6687], ["O", 0.9081, 0.8072, 0.7696], ["O", 0.2251, 0.2277, 0.7272], ["O", 0.57, 0.4571, 0.6875], ["Sm", 0.1702, 0.912, 0.5598], ["O", 0.5997, 0.3851, 0.9131], ["Sm", 0.857, 0.3529, 0.8132], ["Al", 0.4766, 0.4673, 0.548], ["O", 0.8279, 0.1748, 0.8496], ["Al", 0.6142, 0.6822, 0.5289], ["O", 0.7943, 0.3948, 0.9634], ["O", 0.9394, 0.1788, 0.5738], ["O", 0.1002, 0.0393, 0.5049], ["Al", 0.5886, 0.986, 0.7157], ["O", 0.5423, 0.8245, 0.9335], ["O", 0.9949, 0.5018, 0.8263], ["O", 0.9811, 0.7208, 0.8526], ["Al", 0.5834, 0.5358, 0.921], ["O", 0.867, 0.3945, 0.6736], ["O", 0.1527, 0.9495, 0.7501], ["O", 0.3458, 0.5398, 0.555], ["O", 0.9947, 0.9057, 0.5694], ["O", 0.6251, 0.8728, 0.7502], ["Al", 0.2231, 0.1565, 0.9284], ["O", 0.2462, 0.4615, 0.9379], ["O", 0.5851, 0.0064, 0.8228], ["O", 0.3317, 0.7277, 0.9277], ["Al", 0.2621, 0.2733, 0.8508], ["Sm", 0.3687, 0.4941, 0.8057], ["O", 0.1937, 0.7634, 0.7025], ["O", 0.3689, 0.1716, 0.9308], ["Sm", 0.8456, 0.5854, 0.5689], ["Sm", 0.2298, 0.7878, 0.7739], ["O", 0.6613, 0.6213, 0.9588], ["Al", 0.616, 0.5828, 0.8245], ["Sm", 0.1186, 0.1918, 0.542], ["O", 0.4939, 0.0784, 0.736], ["O", 0.0166, 0.5464, 0.6], ["Sm", 0.9746, 0.91, 0.8232], ["Al", 0.5379, 0.3382, 0.8662], ["O", 0.0201, 0.1864, 0.6623], ["Sm", 0.4539, 0.1911, 0.5632], ["O", 0.5495, 0.4376, 0.8267]]}, "structure_after_r2scan": {"lattice_angstrom": [[11.782, 0.0, 0.0], [0.0, 11.782, 0.0], [0.0, 0.0, 31.823]], "sites_fractional": [["Ga", 0.981, 0.9799, 0.4617], ["In", 0.3107, 0.3099, 0.4665], ["Ga", 0.0011, 0.5247, 0.4625], ["In", 0.2273, 0.7126, 0.4632], ["Ga", 0.5187, 0.0367, 0.4593], ["In", 0.7413, 0.2313, 0.4437], ["Ga", 0.5262, 0.518, 0.452], ["In", 0.7631, 0.7806, 0.4624], ["As", 0.1173, 0.3758, 0.4238], ["As", 0.3855, 0.146, 0.4165], ["As", 0.1137, 0.864, 0.4182], ["As", 0.381, 0.6251, 0.4142], ["As", 0.6232, 0.3817, 0.4079], ["As", 0.8991, 0.1152, 0.409], ["As", 0.6056, 0.8797, 0.4177], ["As", 0.8887, 0.6453, 0.416], ["Ga", 0.0081, 0.2538, 0.3699], ["In", 0.2495, 0.0017, 0.3734], ["Ga", 0.0047, 0.7547, 0.3677], ["In", 0.2439, 0.4948, 0.3706], ["Ga", 0.5014, 0.2529, 0.367], ["In", 0.7465, 0.9952, 0.3695], ["Ga", 0.4987, 0.7523, 0.3701], ["In", 0.7627, 0.5132, 0.3688], ["As", 0.1151, 0.125, 0.3239], ["As", 0.385, 0.375, 0.3239], ["As", 0.1151, 0.625, 0.3239], ["As", 0.385, 0.875, 0.3239], ["As", 0.6151, 0.125, 0.3239], ["As", 0.885, 0.375, 0.3239], ["As", 0.6151, 0.625, 0.3239], ["As", 0.885, 0.875, 0.3239], ["Ga", 0.0, 0.0, 0.2777], ["In", 0.25, 0.25, 0.2777], ["Ga", 0.0, 0.5, 0.2777], ["In", 0.25, 0.75, 0.2777], ["Ga", 0.5, 0.0, 0.2777], ["In", 0.75, 0.25, 0.2777], ["Ga", 0.5, 0.5, 0.2777], ["In", 0.75, 0.75, 0.2777], ["As", 0.1151, 0.375, 0.2314], ["As", 0.385, 0.125, 0.2314], ["As", 0.1151, 0.875, 0.2314], ["As", 0.385, 0.625, 0.2314], ["As", 0.6151, 0.375, 0.2314], ["As", 0.885, 0.125, 0.2314], ["As", 0.6151, 0.875, 0.2314], ["As", 0.885, 0.625, 0.2314], ["Ga", 0.0, 0.25, 0.1851], ["In", 0.25, 0.0, 0.1851], ["Ga", 0.0, 0.75, 0.1851], ["In", 0.25, 0.5, 0.1851], ["Ga", 0.5, 0.25, 0.1851], ["In", 0.75, 0.0, 0.1851], ["Ga", 0.5, 0.75, 0.1851], ["In", 0.75, 0.5, 0.1851], ["As", 0.1151, 0.125, 0.1388], ["As", 0.385, 0.375, 0.1388], ["As", 0.1151, 0.625, 0.1388], ["As", 0.385, 0.875, 0.1388], ["As", 0.6151, 0.125, 0.1388], ["As", 0.885, 0.375, 0.1388], ["As", 0.6151, 0.625, 0.1388], ["As", 0.885, 0.875, 0.1388], ["Ga", 0.9941, 0.9999, 0.0923], ["In", 0.2467, 0.2524, 0.0947], ["Ga", 0.0037, 0.4948, 0.0923], ["In", 0.2546, 0.7462, 0.0907], ["Ga", 0.5047, 0.992, 0.0963], ["In", 0.7575, 0.2452, 0.0936], ["Ga", 0.5017, 0.5036, 0.0925], ["In", 0.7433, 0.7576, 0.0907], ["As", 0.1045, 0.3577, 0.0474], ["As", 0.387, 0.118, 0.0556], ["As", 0.1046, 0.8635, 0.046], ["As", 0.3953, 0.6358, 0.0389], ["As", 0.6133, 0.3692, 0.0513], ["As", 0.8843, 0.1219, 0.0433], ["As", 0.5844, 0.8616, 0.0461], ["As", 0.8837, 0.623, 0.0465], ["Ga", 0.0068, 0.2226, 0.9868], ["In", 0.2434, 0.0053, 0.0128], ["Ga", 0.0278, 0.7068, 0.0004], ["In", 0.267, 0.4719, 0.0126], ["Ga", 0.5026, 0.2319, 0.0094], ["In", 0.7132, 0.0068, 0.0102], ["Ga", 0.4177, 0.7722, 0.9743], ["In", 0.7426, 0.4947, 0.0063], ["O", 0.4069, 0.7703, 0.7948], ["Sm", 0.8624, 0.6113, 0.8006], ["O", 0.4662, 0.6661, 0.6347], ["O", 0.2902, 0.8075, 0.5134], ["Al", 0.8975, 0.4024, 0.9288], ["Al", 0.5212, 0.711, 0.7663], ["O", 0.1443, 0.1371, 0.9798], ["O", 0.4966, 0.3444, 0.5787], ["Al", 0.0947, 0.4977, 0.9431], ["Sm", 0.142, 0.4978, 0.5575], ["O", 0.7458, 0.7403, 0.5318], ["O", 0.154, 0.2304, 0.8931], ["O", 0.2808, 0.4567, 0.7399], ["O", 0.4321, 0.4907, 0.9318], ["Sm", 0.9576, 0.0135, 0.6198], ["O", 0.7099, 0.0012, 0.6974], ["O", 0.6425, 0.1154, 0.4769], ["Sm", 0.0884, 0.4179, 0.7657], ["O", 0.5962, 0.1344, 0.9751], ["O", 0.7205, 0.5384, 0.6262], ["O", 0.7603, 0.8677, 0.9693], ["O", 0.768, 0.9506, 0.5916], ["Sm", 0.2057, 0.1571, 0.6543], ["Al", 0.0808, 0.5766, 0.8479], ["Al", 0.5406, 0.7495, 0.6696], ["O", 0.175, 0.8446, 0.8422], ["Sm", 0.8239, 0.1752, 0.7133], ["O", 0.1394, 0.0504, 0.5946], ["Al", 0.7097, 0.0297, 0.8499], ["O", 0.9135, 0.4923, 0.7515], ["O", 0.6976, 0.9993, 0.9046], ["Al", 0.1539, 0.8709, 0.6953], ["O", 0.9419, 0.5452, 0.9253], ["Sm", 0.1836, 0.8228, 0.9165], ["Sm", 0.5985, 0.3905, 0.7489], ["O", 0.5598, 0.1672, 0.87], ["Sm", 0.6469, 0.3655, 0.6258], ["O", 0.1375, 0.3134, 0.6132], ["O", 0.504, 0.77, 0.5406], ["O", 0.0099, 0.7632, 0.9454], ["O", 0.2837, 0.2424, 0.5251], ["O", 0.622, 0.1318, 0.5688], ["O", 0.8486, 0.7209, 0.6076], ["Al", 0.9149, 0.4849, 0.6976], ["O", 0.3358, 0.9091, 0.9673], ["Sm", 0.7739, 0.0845, 0.532], ["O", 0.885, 0.4886, 0.5002], ["O", 0.8469, 0.9285, 0.4868], ["O", 0.0243, 0.3633, 0.9544], ["O", 0.1748, 0.013, 0.9058], ["O", 0.9691, 0.2573, 0.7688], ["O", 0.9328, 0.9431, 0.8907], ["O", 0.788, 0.7502, 0.9072], ["Al", 0.3765, 0.9545, 0.6375], ["O", 0.7237, 0.4843, 0.8031], ["O", 0.9161, 0.0181, 0.7433], ["Al", 0.8117, 0.9042, 0.918], ["O", 0.035, 0.3507, 0.5343], ["O", 0.3631, 0.9213, 0.8768], ["Sm", 0.9819, 0.1326, 0.8836], ["Al", 0.4111, 0.8804, 0.5329], ["O", 0.3557, 0.8941, 0.5863], ["O", 0.5039, 0.8999, 0.666], ["O", 0.6265, 0.7142, 0.813], ["O", 0.8064, 0.3691, 0.5708], ["O", 0.3007, 0.34, 0.6709], ["O", 0.7356, 0.1954, 0.6472], ["Sm", 0.0642, 0.6643, 0.6441], ["Al", 0.7757, 0.6568, 0.6496], ["O", 0.1567, 0.7115, 0.5839], ["O", 0.0617, 0.4507, 0.685], ["Al", 0.3628, 0.3446, 0.9371], ["O", 0.2094, 0.3321, 0.8124], ["O", 0.2328, 0.5415, 0.6329], ["O", 0.4331, 0.2932, 0.7592], ["O", 0.8909, 0.6277, 0.6828], ["Al", 0.1788, 0.4132, 0.6518], ["Al", 0.3074, 0.5609, 0.9112], ["O", 0.0183, 0.8641, 0.669], ["O", 0.869, 0.321, 0.8853], ["O", 0.6159, 0.6366, 0.4712], ["Sm", 0.6355, 0.046, 0.6296], ["O", 0.7831, 0.9119, 0.825], ["Sm", 0.0834, 0.1016, 0.7601], ["Al", 0.6601, 0.8583, 0.8031], ["Al", 0.8894, 0.3523, 0.5241], ["Sm", 0.9389, 0.3123, 0.6212], ["O", 0.1241, 0.5899, 0.986], ["O", 0.3536, 0.593, 0.8594], ["O", 0.4466, 0.0088, 0.5108], ["O", 0.7079, 0.2449, 0.7643], ["O", 0.1643, 0.5884, 0.8022], ["O", 0.5917, 0.5901, 0.8776], ["O", 0.4174, 0.0945, 0.6255], ["Al", 0.316, 0.3124, 0.7258], ["O", 0.4547, 0.4122, 0.4884], ["O", 0.5886, 0.5449, 0.5489], ["O", 0.5122, 0.5599, 0.7791], ["Sm", 0.476, 0.1252, 0.796], ["Al", 0.2298, 0.99, 0.8521], ["Sm", 0.855, 0.8592, 0.7133], ["O", 0.6883, 0.7553, 0.6731], ["O", 0.3682, 0.3277, 0.877], ["Sm", 0.4558, 0.7499, 0.8647], ["Sm", 0.4806, 0.0242, 0.9185], ["O", 0.3061, 0.1144, 0.833], ["O", 0.1519, 0.5753, 0.8966], ["O", 0.3962, 0.3347, 0.9908], ["Al", 0.8278, 0.8263, 0.5698], ["O", 0.0884, 0.0483, 0.828], ["O", 0.116, 0.5961, 0.4932], ["Sm", 0.3886, 0.5392, 0.6819], ["O", 0.476, 0.693, 0.7145], ["Al", 0.6784, 0.7468, 0.9478], ["O", 0.9049, 0.1545, 0.9479], ["Al", 0.9253, 0.6871, 0.9091], ["Sm", 0.3479, 0.6827, 0.5827], ["Sm", 0.7265, 0.214, 0.9234], ["O", 0.8415, 0.2381, 0.4966], ["O", 0.2517, 0.9575, 0.6674], ["O", 0.9087, 0.771, 0.7697], ["O", 0.215, 0.2044, 0.7262], ["O", 0.5418, 0.4251, 0.6832], ["Sm", 0.1465, 0.8884, 0.5537], ["O", 0.5999, 0.364, 0.9127], ["Sm", 0.8361, 0.3203, 0.8138], ["Al", 0.4695, 0.4534, 0.5431], ["O", 0.8018, 0.1446, 0.8494], ["Al", 0.6043, 0.6749, 0.5241], ["O", 0.7863, 0.3746, 0.9627], ["O", 0.9255, 0.1557, 0.5749], ["O", 0.0823, 0.0222, 0.5022], ["Al", 0.5773, 0.9521, 0.7162], ["O", 0.5416, 0.8049, 0.9365], ["O", 0.9845, 0.4745, 0.8289], ["O", 0.9794, 0.6937, 0.8565], ["Al", 0.5765, 0.5112, 0.9233], ["O", 0.8354, 0.3714, 0.6793], ["O", 0.1448, 0.9144, 0.7485], ["O", 0.3372, 0.5208, 0.5493], ["O", 0.9655, 0.8773, 0.5656], ["O", 0.6177, 0.8402, 0.7504], ["Al", 0.2129, 0.1402, 0.9312], ["O", 0.2394, 0.4377, 0.9436], ["O", 0.5827, 0.9736, 0.8254], ["O", 0.3298, 0.7019, 0.9313], ["Al", 0.2524, 0.2461, 0.8528], ["Sm", 0.3503, 0.4643, 0.8084], ["O", 0.1932, 0.7267, 0.7004], ["O", 0.3571, 0.1754, 0.9345], ["Sm", 0.8166, 0.5605, 0.5654], ["Sm", 0.2291, 0.7542, 0.7745], ["O", 0.6541, 0.6, 0.9605], ["Al", 0.601, 0.5412, 0.8259], ["Sm", 0.1057, 0.1777, 0.5412], ["O", 0.484, 0.0441, 0.7374], ["O", 0.9883, 0.5184, 0.6002], ["Sm", 0.9763, 0.8856, 0.8219], ["Al", 0.5196, 0.3105, 0.871], ["O", 0.008, 0.1542, 0.6671], ["Sm", 0.4409, 0.1699, 0.56], ["O", 0.537, 0.3947, 0.8272]]}, "definitions": "The barrier for holes is the channel's valence edge less the insulator's, and that for electrons is the insulator's conduction edge less the channel's. By our own rule, the glass's valence edge passes over one filled level for every 20 anions, which in oxides usually puts it 0.2 to 0.7 eV under the highest, and with nitrogen can put it further. Its conduction edge passes over up to as many empty levels that are spread over fewer than ten atoms.", "run_times": ["r²SCAN and HSE06 on the channel's crystal in our DFT code (8 atoms): 279 s on 16 vCPUs (AMD EPYC).", "melt, quench and vibrations of the glass with PET-MAD, 6 runs (105 atoms): 2,243 to 2,611 s each on 4 vCPUs (AMD EPYC).", "r²SCAN relaxation of the glass in our DFT code, 6 runs (105 atoms): 200 to 678 s each on 16 vCPUs (AMD EPYC, Intel Xeon).", "levels of the glass in our DFT code, once with HSE06 and twice with dielectric-dependent PBE0, 6 runs (105 atoms): 163 to 250 s each on 16 vCPUs (AMD EPYC).", "melt and quench of the insulator on the channel with PET-MAD, 10 runs (250 atoms): 831 to 1,536 s each on 16 vCPUs (AMD EPYC, Intel Xeon).", "r²SCAN relaxation of the stack in our DFT code, 10 runs (250 atoms): 314 to 713 s each on 16 vCPUs (AMD EPYC, Intel Xeon)."]}